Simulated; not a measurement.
{"formula": "Ag2CdSnTe2Se2", "space_group": "Fmm2", "property": "relaxed structure and formation energy", "method": {"name": "r²SCAN+rVV10", "program": "dft", "known_error": "On compounds with a large volume per atom in our tests, it missed measured formation enthalpies by 0.06 eV per atom and volumes by 1.7% on average. Its competing phases and elements may have used any of our builds. Put on one zero, their energies agreed within 0.13 meV per atom in nine of ten, but about one magnetic run in fifty ended in another state."}, "notes": ["A learned potential took the relaxation's first steps, and DFT finished it. No distortion of lower symmetry was looked for, except any that an order of spins or orbitals brings, so the crystal may be unstable against one.", "The values with spin–orbit coupling rest on a further run, with no atom moved. All the others leave it out.", "The hull is built from a list of measured and predicted phases of these elements, in the same method. Most of those were relaxed by a learned potential and then loosely by DFT, which in a few left the potential's cell as it was.", "In our tests the cohesive energies of 22 transition metals missed by 0.4 eV per atom on average, and a compound carries its elements' errors in proportion.", "Our list of phases has no other structure of this formula, so none was compared.", "r²SCAN+rVV10 puts Cu's and Ag's filled d levels too high, so such a compound's gap is typically 0.6 to 1.1 eV too narrow, and can close."], "caution": "Some of these results are doubtful; see the notes after them.", "structure": {"cell": {"a": 8.651, "b": 8.917, "c": 12.577}, "sites": [["Ag", "8b", 0.25, 0.25, 0], ["Cd", "4a", 0, 0, 0.227], ["Sn", "4a", 0, 0, 0.733], ["Te", "8c", 0, 0.2483, 0.8635], ["Se", "8d", 0.2396, 0, 0.6099]], "relaxed_in": "r²SCAN+rVV10", "before_relaxation": {"source": "a calculated one from the Open Quantum Materials Database", "space_group": "Fmm2", "cell": {"a": 8.841, "b": 9.046, "c": 12.679}, "sites": [["Ag", "8b", 0.25, 0.25, 0], ["Cd", "4a", 0, 0, 0.2314], ["Sn", "4a", 0, 0, 0.7333], ["Te", "8c", 0, 0.2466, 0.8663], ["Se", "8d", 0.2405, 0, 0.6115]]}}, "values": {"formation_energy_eV_per_atom": -0.29, "energy_above_hull_meV_per_atom": 49, "cohesive_energy_eV_per_atom": 2.98, "band_gap_eV": 0.0, "states_at_fermi_level_per_eV_per_atom": 0.004, "unenhanced_sommerfeld_coefficient_mJ_per_K2_per_mol_of_atoms": 0.01, "density_g_per_cm3": 5.89, "volume_Å3_per_atom": 30.32, "magnetic_order": "none", "formation_energy_with_spin_orbit_eV_per_atom": -0.286, "band_gap_with_spin_orbit_eV": 0.0, "states_at_fermi_level_with_spin_orbit_per_eV_per_atom": 0.0, "dimensions_of_bonding": 3, "is_polar": true, "nearest_neighbours_Å": {"Sn–Se": 2.59, "Ag–Se": 2.62, "Cd–Se": 2.69, "Sn–Te": 2.76}, "neighbours": {"Ag": "2 Se at 2.62 Å and 2 Te at 2.76 Å [AgSe₂Te₂ tetrahedron, angles 103 to 116°]", "Cd": "2 Se at 2.69 Å and 2 Te at 2.83 Å [CdSe₂Te₂ tetrahedron, angles 105 to 114°]", "Sn": "2 Se at 2.59 Å and 2 Te at 2.76 Å [SnSe₂Te₂ tetrahedron]", "Te": "1 Sn at 2.76 Å, 2 Ag at 2.76 Å and 1 Cd at 2.83 Å", "Se": "1 Sn at 2.59 Å, 2 Ag at 2.62 Å and 1 Cd at 2.69 Å"}, "lowest_mixture_of_other_formulas": [{"formula": "Ag2Te", "space_group": "P2_1/c", "share_of_atoms": 0.281, "formation_energy_eV_per_atom": -0.081, "structure_is_from": "the Materials Project"}, {"formula": "CdSe", "space_group": "P6_3mc", "share_of_atoms": 0.25, "formation_energy_eV_per_atom": -0.726, "structure_is_from": "the Materials Project"}, {"formula": "AgSnTe2", "space_group": "R-3m", "share_of_atoms": 0.25, "formation_energy_eV_per_atom": -0.208, "structure_is_by_analogy": true}, {"formula": "SnSe2", "space_group": "P-3m1", "share_of_atoms": 0.188, "formation_energy_eV_per_atom": -0.443, "structure_is_from": "the Materials Project"}, {"formula": "Te", "share_of_atoms": 0.031}], "energy_above_that_mixture_meV_per_atom": 49}, "notes_on_the_results": {"notes": ["The states at the Fermi level are averaged over about 0.1 eV. The mesh of k-points doesn't resolve so few, so they and the Sommerfeld coefficient are only rough.", "Through its 2 Te and 2 Se, Ag shares corners with 4 Ag (Ag–Te/Se–Ag 103 to 116°), 4 Cd and 4 Sn. Through its 2 Te and 2 Se, Cd shares corners with 8 Ag and 4 Sn. Through its 2 Te and 2 Se, Sn shares corners with 8 Ag and 4 Cd.", "The formation energy is relative to fcc Ag, hcp Cd, grey Sn, trigonal Te and trigonal Se.", "No lower state came from starting with parallel spins.", "Any gap is under 0.05 eV, as the valence and conduction bands touch or nearly do. They are at most 0.01 eV apart.", "With spin–orbit coupling any gap is at most 0.02 eV."]}, "run_times": {"relaxation_and_ground_state": ["The learned potential PET-MAD, first guess at the structure, which DFT may not use (8 atoms): 14 s on 4 vCPUs (AMD EPYC).", "r²SCAN+rVV10 single point, 4 runs (8 atoms): from 8 s (128 k-points, light settings) to 29 s (128 k-points, spin-polarised, light settings) on 4 vCPUs (AMD EPYC), summing to 61 s.", "r²SCAN+rVV10 single point (8 atoms, 400 k-points): 11 s on 16 vCPUs (AMD EPYC).", "r²SCAN+rVV10 relaxation (8 atoms, 144 k-points, 7 steps): 13 s on 16 vCPUs (AMD EPYC).", "r²SCAN+rVV10 single point with band energies, 2 runs (8 atoms, 200 k-points): 20 s (bands at 161 k-points) and 26 s (bands at 504 k-points) on 16 vCPUs (AMD EPYC).", "r²SCAN+rVV10 single point with band energies, 2 runs (8 atoms, 200 k-points): 18 s (bands at 8 k-points) and 34 s (bands at 12 k-points) on 4 vCPUs (AMD EPYC).", "r²SCAN+rVV10 single point with density of states (8 atoms, 75 k-points, 600-point k-mesh for the density of states): 15 s on 16 vCPUs (AMD EPYC).", "r²SCAN+rVV10+SOC single point with density of states (8 atoms, 75 k-points, 600-point k-mesh for the density of states): 79 s on 16 vCPUs (AMD EPYC).", "r²SCAN+rVV10+SOC single point with band energies (8 atoms, 75 k-points, bands at 10 k-points): 15 s on 16 vCPUs (AMD EPYC).", "Together these used 56 vCPU-minutes."]}}